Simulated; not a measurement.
{"formula": "AlCl3", "space_group": "C2/m", "property": "relaxed structure and ground state", "method": {"name": "r²SCAN+D4", "program": "dft", "in_general": "The crystal is relaxed with density functional theory in a plane-wave PAW code, using r²SCAN+D4, with spin. That is r²SCAN, a meta-GGA functional, with the D4 correction for dispersion forces. DFT starts from a learned potential's guess (PET-MAD or PET-OMat) where that lies near the starting structure, and from the starting structure too where the guess goes far. A few collinear magnetic orders are tried wherever a moment survives, and the relaxation keeps the starting symmetry unless such an order lowers it. All this is at 0 K, for perfectly ordered crystals, without zero-point energy, spin–orbit coupling or a Hubbard U. D4 adds an attraction between pairs of atoms, whose strength goes by their elements, their numbers of neighbours and their estimated charges, and a term for triples. For many elements the pairs' strength can change abruptly with the number of neighbours, which put steps of up to 40 meV per atom in the energies of their measured crystals as we scaled the cells. Such steps turned up with Be, Na, Mg, K, Ca, Cr, Mn, Fe, Co, Ni, Rb, Sr, Tc, Ru, Pd, In, Sn, Cs, Ba, Eu, Re, Os, Tl and Pb, though seldom with some of them. Smaller ones, of up to about 7 meV per atom, also turned up with some of the other elements, most often Mo and W."}, "structure": {"cell": {"a": 5.935, "b": 10.273, "c": 6.181, "beta": 108.19}, "sites": [["Al", "4g", 0, 0.1665, 0], ["Cl", "4i", 0.2146, 0, 0.2267], ["Cl", "8j", 0.2481, 0.1788, 0.7751]], "relaxed_in": "r²SCAN+D4", "starting_structure": "a measured one from the Crystallography Open Database", "before_relaxation": {"space_group": "C2/m", "cell": {"a": 5.914, "b": 10.234, "c": 6.148, "beta": 108.25}, "sites": [["Al", "4g", 0, 0.1662, 0], ["Cl", "4i", 0.2147, 0, 0.2263], ["Cl", "8j", 0.2482, 0.1787, 0.7752]]}}, "values": {"volume_Å3_per_atom": 22.37, "density_g_per_cm3": 2.47, "formation_energy_eV_per_atom": -1.833, "band_gap_eV": 5.86, "least_direct_gap_eV": 5.94, "magnetic_order": "none"}, "measured": ["Measured at an unlisted temperature: a = 5.914 Å, b = 10.234 Å, c = 6.148 Å and β = 108.25° (Zhurnal Neorganicheskoi Khimii 37, 266, 1992; COD 1535669). The relaxed volume is 1.3% larger. In the measured cell, the relaxed fractional coordinates put every atom within 0.01 Å of its measured place."], "notes_on_the_results": {"notes": ["Relaxed AlCl₃: space group C2/m, 8 atoms in the primitive cell, 22.37 Å³ per atom, 2.47 g/cm³", "Neighbours: Al has 6 Cl at 2.32 Å [AlCl₆ octahedron, angles 85 to 94°]. Cl1 has 2 Al at 2.32 Å (95° apart). Cl2 has 2 Al at 2.32 Å (95° apart). The shortest Al–Al distance is 3.42 Å.", "The strongest bonds, judged by their lengths, form layers, and the shortest contact between those is Cl–Cl at 3.71 Å.", "Formation energy: −1.833 eV per atom, from fcc Al (space group Fm-3m) and Cl₂ molecules.", "Magnetism: no moments survive from a start with parallel spins.", "Band gap (r²SCAN+D4): 5.86 eV, indirect, from the zone-boundary point k = (0, 1, 0) to the zone-boundary point k = (0.5, 0.5, −0.5). The least direct gap is 5.94 eV, at the zone-boundary point k = (0, 1, 0). Here k is in the reciprocal axes of the conventional cell."]}, "run_times": {"this_calculation": ["r²SCAN+D4 single point (8 atoms, 60 k-points, spin-polarised): 5 s on 4 vCPUs (AMD EPYC).", "r²SCAN+D4 relaxation (8 atoms, 60 k-points, 8 steps): 8 s on 4 vCPUs (AMD EPYC).", "r²SCAN+D4 relaxation (8 atoms, 240 k-points, 2 steps): 5 s on 16 vCPUs (Intel Xeon).", "r²SCAN+D4 single point with band energies, 2 runs (8 atoms, 60 k-points): 4 s (bands at 27 k-points) and 6 s (bands at 115 k-points) on 4 vCPUs (AMD EPYC).", "Together these used 2.9 vCPU-minutes."]}}